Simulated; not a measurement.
{"formula": "Cu2CdSnTe3Se", "space_group": "Cm", "property": "band gap under pressure", "method": {"name": "r²SCAN+rVV10, from cells of slightly less and more volume with the shape and atoms relaxed, at 0 K", "program": "dft", "known_error": "In our tests of r²SCAN on nine mostly stiff crystals without moments, the gap's dE/d ln V was on average 1.0 eV from the measured one and its dE/dP 7 meV per GPa, though a soft crystal's error per GPa can be many times that."}, "notes": ["The remaining notes are on the crystal's structure and ground state.", "r²SCAN+rVV10 puts Cu's and Ag's filled d levels too high, so such a compound's gap is typically 0.6 to 1.1 eV too narrow, and can close.", "With spin–orbit coupling a gap in r²SCAN+rVV10 is usually too narrow, so it needn't be nearer the real one than the gap without."], "caution": "Some of these results are doubtful; see the notes after them.", "structure": {"cell": {"a": 8.645, "b": 8.661, "c": 7.406, "beta": 125.35}, "sites": [["Cu", "4b", 0, 0.2374, 0], ["Cd", "2a", 0.4826, 0, 0.478], ["Sn", "2a", 0.0055, 0, 0.483], ["Te", "2a", 0.6099, 0, 0.2022], ["Te", "4b", 0.1379, 0.2489, 0.7732], ["Se", "2a", 0.1045, 0, 0.2104]], "relaxed_in": "r²SCAN+rVV10", "starting_structure": "a calculated one from the Open Quantum Materials Database"}, "values": {"gap_slope_with_pressure_meV_per_GPa": 20.8, "gap_slope_with_log_volume_eV": -1.13, "least_direct_gap_slope_with_log_volume_eV": -1.79, "hydrostatic_bulk_modulus_GPa": 54.2}, "ground_state": {"method": "r²SCAN+rVV10", "program": "dft", "energy_above_hull_meV_per_atom": 25, "band_gap_eV": 0.11, "band_gap_with_spin_orbit_eV": 0.0, "magnetic_order": "none"}, "notes_on_the_results": {"notes": ["With 1% less and more volume (steps of 0.01 in ln V), and the shape and atoms relaxed, the pressure changes by +0.56 and −0.53 GPa, which is a bulk modulus of 54.2 GPa. Each 1% of volume changes a by 0.34%, b by 0.34% and c by 0.33%, and the angles too.", "The r²SCAN+rVV10 gap changes by +12 meV when squeezed and by −11 meV when stretched, so dE/d ln V is −1.13 eV and dE/dP is 20.8 meV per GPa.", "The least direct gap changes by +19 meV when squeezed and by −16 meV when stretched, so its dE/d ln V is −1.79 eV and its dE/dP is 33.0 meV per GPa.", "Spin–orbit coupling closes the gap in r²SCAN+rVV10, so these values, which leave it out, may be far off."]}, "run_times": {"this_property": ["r²SCAN+rVV10 relaxation in a fixed cell, 7 runs (8 atoms, 180 k-points): from 13 s (3 steps) to 32 s (5 steps) on 16 vCPUs (AMD EPYC), summing to 2.8 min.", "r²SCAN+rVV10 single point with band energies, 3 runs (8 atoms, 5×5×5 k-mesh): from 15 s (bands at 186 k-points) to 20 s (bands at 195 k-points) on 16 vCPUs (AMD EPYC), summing to 51 s.", "Together these used 58 vCPU-minutes."]}}